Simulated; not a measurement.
{"formula": "TiMn3Ga2C2", "space_group": "P3m1", "property": "magnetic moments under pressure", "method": {"name": "r²SCAN, from cells of slightly less and more volume with the shape and atoms relaxed, at 0 K", "program": "dft", "known_error": "In our tests of r²SCAN on three strongly magnetic metals, the net moment's fall with pressure was within 12% of the measured one in two of them, but three times too small in YFe₂, and in 29 crystals whose d ln m/d ln V was 1 or more, another meta-GGA found no magnetic order in half, and typically differed by a factor of two in the rest."}, "notes": ["r²SCAN can give V, Cr or Mn moments that are too large, or that the real metal lacks, and may then make it far too soft. In one test, on ten metals in which a third or more of the atoms were of those elements and had at least 1 μB, three bulk moduli were 24 to 43% below the measured ones, and the rest within 18%.", "The remaining notes are on the crystal's structure and ground state.", "r²SCAN can give a metal moments that are too large, or that the real one lacks, and can choose the wrong order."], "structure": {"cell": {"a": 2.932, "c": 12.696}, "sites": [["Ti", "1a", 0, 0, 0], ["Mn", "1a", 0, 0, 0.3339], ["Mn", "1b", "1/3", "2/3", 0.4995], ["Mn", "1b", "1/3", "2/3", 0.8242], ["Ga", "1a", 0, 0, 0.6619], ["Ga", "1b", "1/3", "2/3", 0.1713], ["C", "1c", "2/3", "1/3", 0.4167], ["C", "1c", "2/3", "1/3", 0.8998]], "relaxed_in": "r²SCAN", "starting_structure": "a calculated one from the Open Quantum Materials Database"}, "values": {"log_moment_slope_with_log_volume": 0.81, "hydrostatic_bulk_modulus_GPa": 159}, "ground_state": {"method": "r²SCAN", "program": "dft", "energy_above_hull_meV_per_atom": 78, "magnetic_order": "ferrimagnetic"}, "notes_on_the_results": {"notes": ["With 2% less and more volume (steps of 0.02 in ln V), and the shape and atoms relaxed, in the same magnetic order, the pressure changes by +3.37 and −3.01 GPa, which is a bulk modulus of 159 GPa. Each 1% of volume changes a by 0.34% and c by 0.32%.", "The integral of the spin density's size, which is 1.11 μB per atom, changes by −1.58% when squeezed and by +1.66% when stretched, so d ln m/d ln V is 0.81. The net moment changes by +0.010 and −0.029 μB per formula unit."]}, "run_times": {"this_property": ["r²SCAN relaxation in a fixed cell, 7 runs (8 atoms, 972 k-points, spin-polarised): from 18 s (2 steps) to 32 s (4 steps) on 16 vCPUs (AMD EPYC), summing to 2.9 min."]}}